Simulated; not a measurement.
{"formula": "Pb2O(SO4)", "space_group": "C2/m", "property": "effective masses", "method": {"name": "r²SCAN without spin–orbit coupling or phonons, as the bare bands' conductivity masses, averaged over each edge's carriers at 300 K", "program": "The DFT code and BoltzTraP2 26.3.1", "known_error": "In our tests against HSE06 with spin–orbit coupling, r²SCAN's mean masses were 8% off for the electrons of 12 semiconductors and 13% off for the holes of nine, which were mostly too light."}, "notes": ["A carrier's mass is the harmonic mean over directions.", "The distance to the next band is the least at one k-point, among the states within 0.1 eV of the edge.", "Spin–orbit coupling on its heavy atoms can change the masses markedly.", "Coordinates of k are in the reciprocal axes of the conventional cell.", "The remaining notes are on the crystal's structure and ground state.", "The gap in r²SCAN is typically 20 to 30% too narrow, by our tests.", "With spin–orbit coupling a gap in r²SCAN is usually too narrow, so it needn't be nearer the real one than the gap without."], "structure": {"cell": {"a": 13.809, "b": 5.704, "c": 7.077, "beta": 115.48}, "sites": [["Pb", "4i", 0.0265, 0, 0.2723], ["Pb", "4i", 0.3538, 0, 0.8957], ["S", "4i", 0.3315, 0, 0.3418], ["O", "4g", 0, 0.2471, 0], ["O", "4i", 0.2146, 0, 0.2871], ["O", "4i", 0.3946, 0, 0.5722], ["O", "8j", 0.1429, 0.2882, 0.7504]], "relaxed_in": "r²SCAN", "starting_structure": "a measured one from the Crystallography Open Database"}, "values": {"electron_mass_mₑ": 0.62, "electron_masses_by_direction_mₑ": {"at 15° from a": 0.49, "along b": 0.51, "at 15° from the normal to the ab plane": 1.1}, "electron_density_of_states_mass_mₑ": 0.64, "effective_density_of_conduction_states_at_300_K_per_cm3": 1.3e+19, "conduction_bottom_at": "zone-boundary point k = (1, 0, −0.5)", "distance_to_the_next_conduction_band_eV": 0.88, "hole_mass_mₑ": 2.6, "hole_masses_by_direction_mₑ": {"along c": 1.9, "along b": 2.1, "normal to the bc plane": 7.2}, "hole_density_of_states_mass_mₑ": 6.3, "effective_density_of_valence_states_at_300_K_per_cm3": 3.9e+20, "valence_top_at": "near k = (0, 0.56, 0)", "distance_to_the_next_valence_band_eV": 0.03}, "ground_state": {"method": "r²SCAN", "program": "dft", "energy_above_hull_meV_per_atom": 0, "magnetic_order": "none"}, "run_times": {"this_property": ["r²SCAN single point with band energies, 5 runs (16 atoms, 48 k-points): from 7 s (bands at 69 k-points) to 24 s (bands at 290 k-points) on 16 vCPUs, summing to 71 s.", "BoltzTraP2, band interpolation and Boltzmann transport (16 atoms, 4 bands, 583 irreducible k-points): 5 s on 4 vCPUs (AMD EPYC).", "Together these used 19 vCPU-minutes."]}}